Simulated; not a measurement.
{"formula": "Sc4PdGa2Al", "space_group": "R-3m", "property": "electric field gradients and quadrupole couplings", "method": {"name": "r²SCAN", "program": "our DFT code", "known_error": "In our tests on 74 crystals, 83 quadrupole couplings of various elements lay typically 10% from the measured ones, and within 25% four times in five, though small ones can be far off."}, "notes": ["The gradients are for atoms at rest. Vzz is the tensor's principal value of largest size. A coupling is the size of eQVzz/h, for the isotope's tabulated quadrupole moment Q (Stone, IAEA, INDC(NDS)-0833, 2021). A site's number counts its element's sites in the structure's order.", "The gradient at Pd is what is left of large parts that cancel. In our repeats of gradients over 0.3 × 10²¹ V/m² that passed our other checks, our DFT code's and VASP's sizes differed by over a quarter at 3 of 36 sites of Pd and 12 of 55 of Pt."], "caution": "Some of these results are doubtful; see the notes after them.", "structure": {"cell": {"a": 4.727, "c": 23.198}, "sites": [["Sc", "6c", 0, 0, 0.1219], ["Sc", "6c", 0, 0, 0.3725], ["Pd", "3a", 0, 0, 0], ["Ga", "6c", 0, 0, 0.2491], ["Al", "3b", 0, 0, 0.5]], "relaxed_in": "r²SCAN", "starting_structure": "a calculated one from the Alexandria database"}, "values": {"sites": {"Sc1": {"Vzz_1e21_V_per_m2": -1.02, "asymmetry": 0.0, "isotope": "45Sc", "quadrupole_coupling_size_MHz": 5.44, "highest_NQR_line_MHz": 1.17}, "Sc2": {"Vzz_1e21_V_per_m2": 1.16, "asymmetry": 0.0, "isotope": "45Sc", "quadrupole_coupling_size_MHz": 6.15, "highest_NQR_line_MHz": 1.32}, "Pd": {"Vzz_1e21_V_per_m2": 2.56, "asymmetry": 0.0, "isotope": "105Pd", "quadrupole_coupling_size_MHz": 40.8, "highest_NQR_line_MHz": 12.3}, "Ga": {"Vzz_1e21_V_per_m2": 0.21, "asymmetry": 0.0, "isotope": "69Ga", "quadrupole_coupling_size_MHz": 0.873, "highest_NQR_line_MHz": 0.437}, "Al": {"Vzz_1e21_V_per_m2": -0.3, "asymmetry": 0.0, "Vzz_axis": "along c (towards a neighbouring Sc)", "isotope": "27Al", "quadrupole_coupling_size_MHz": 1.08, "highest_NQR_line_MHz": 0.324}}}, "ground_state": {"method": "r²SCAN", "program": "our DFT code", "energy_above_hull_meV_per_atom": 80, "magnetic_order": "none"}, "notes_on_the_results": {"notes": ["By Löwdin's projections, Al's p orbital along the axis of Vzz holds 0.84 electrons, and the two across it 0.81 each on average. These counts move charge from anions to cations, so they compare only between sites with like neighbours, and to about 0.03 electron. In our tests an imbalance of under 0.2 electron followed the gradient poorly.", "At Sc1, Sc2, Pd and Ga, a coarser mesh of k-points may change the gradient by up to a quarter, or by 0.04 × 10²¹ V/m² where it is small."]}, "run_times": {"this_property": ["Our DFT code, r²SCAN single point with electric field gradients, 2 runs (8 atoms): 8 s (2,916 k-points) and 8 s (1,372 k-points) on 16 vCPUs (AMD EPYC).", "Our DFT code, r²SCAN single point (8 atoms, 784 k-points): 39 s on 4 vCPUs (Intel Xeon).", "Together these used 6.9 vCPU-minutes."]}}